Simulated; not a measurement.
{"formula": "Cs2FeVS4", "space_group": "Fddd", "property": "electric field gradients and quadrupole couplings", "method": {"name": "r²SCAN+rVV10", "program": "dft", "known_error": "In our tests on 74 crystals, none a known magnet or with a U, 83 quadrupole couplings lay typically 10% from the measured ones, but small ones can be far off, and in four salts with nearly degenerate d orbitals Fe's Mössbauer splittings were mostly 1.6 to 3 times too large."}, "notes": ["The gradients are for atoms at rest. Vzz is the tensor's principal value of largest size. A coupling is the size of eQVzz/h, for the isotope's tabulated quadrupole moment Q (Stone, IAEA, INDC(NDS)-0833, 2021).", "The gradients are those of the magnetic state, whose order, uneven filling of the orbitals or slight distortion can give a site a gradient or an asymmetry that the structure's symmetry forbids. Where it makes a site's atoms differ, the largest is given. An NQR line leaves out the hyperfine field of that order, which would split it.", "The remaining notes are on the crystal's structure and ground state.", "r²SCAN's large moments can open a gap in a chalcogenide or pnictide of Fe, Co or Ni that is really a metal, as FeSe is, though a real gap may also be over twice as wide.", "r²SCAN+rVV10 can choose the wrong magnetic order, or give one to a crystal that really has none."], "caution": "The crystal's structure or ground state is in some doubt; see the notes after the results.", "values": {"sites": {"Cs": {"Vzz_1e21_V_per_m2": -2.29, "asymmetry": 0.59, "isotope": "133Cs", "quadrupole_coupling_size_MHz": 0.19, "highest_NQR_line_MHz": 0.039}, "Fe": {"Vzz_1e21_V_per_m2": -4.56, "asymmetry": 0.16}, "V": {"Vzz_1e21_V_per_m2": -5.01, "asymmetry": 0.2, "Vzz_axis": "along a", "isotope": "51V", "quadrupole_coupling_size_MHz": 6.3, "highest_NQR_line_MHz": 1.34}, "S": {"Vzz_1e21_V_per_m2": 1.33, "asymmetry": 0.38, "isotope": "33S", "quadrupole_coupling_size_MHz": 2.23, "highest_NQR_line_MHz": 1.14}}}, "structure": {"origin_choice": 2, "cell": {"a": 5.495, "b": 13.806, "c": 24.475}, "sites": [["Cs", "16g", 0.125, 0.125, 0.4488], ["Fe", "8a", 0.125, 0.125, 0.125], ["V", "8b", 0.125, 0.125, 0.625], ["S", "32h", 0.1156, 0.2842, 0.9255]], "relaxed_in": "r²SCAN+rVV10", "starting_structure": "a guess, made by putting other elements into another crystal's structure, and relaxing or resizing it with learned potentials"}, "ground_state": {"method": "r²SCAN+rVV10", "program": "dft", "energy_above_hull_meV_per_atom": 0, "magnetic_order": "antiferromagnetic", "kind_of_order_is_decided_in_this_method": false}, "notes_on_the_results": {"notes": ["By Löwdin's projections, V's d orbitals hold 3.78 electrons, and dxy + dx²−y² − (dxz + dyz)/2 − dz² is −0.17, with z along the axis of Vzz. These counts move charge from anions to cations, so they compare only between sites with like neighbours, and to about 0.03 electron. A positive imbalance makes Vzz more positive, but uneven p orbitals, which aren't counted, often outweigh it.", "The remaining notes are on the crystal's structure and ground state.", "The magnetic order is undecided, since the lowest states are too close to rank with confidence."]}, "run_times": {"this_property": ["r²SCAN+rVV10 single point with electric field gradients (32 atoms, 40 k-points, spin-polarised): 95 s on 16 vCPUs (Intel Xeon).", "r²SCAN+rVV10 single point (32 atoms, 40 k-points, spin-polarised): 2.4 min on 16 vCPUs (Intel Xeon).", "Together these used 64 vCPU-minutes."]}}